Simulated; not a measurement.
{"formula": "LaIrZn2Al", "space_group": "Imm2", "property": "relaxed structure and formation energy", "method": {"name": "r²SCAN", "program": "dft", "known_error": "On alloys and other crystals with few anions or none in our tests, it missed measured formation enthalpies by 0.05 eV per atom and volumes by 1.5% on average. Its competing phases and elements may have used any of our builds. Put on one zero, their energies agreed within 0.13 meV per atom in nine of ten, but about one magnetic run in fifty ended in another state."}, "notes": ["A learned potential took the relaxation's first steps, and DFT finished it. No distortion of lower symmetry was looked for, except any that an order of spins or orbitals brings, so the crystal may be unstable against one.", "The values with spin–orbit coupling rest on a further run, with no atom moved. All the others leave it out.", "The hull is built from a list of measured and predicted phases of these elements, in the same method. Most of those were relaxed by a learned potential and then loosely by DFT, which in a few left the potential's cell as it was.", "In our tests the cohesive energies of 22 transition metals missed by 0.4 eV per atom on average, and a compound carries its elements' errors in proportion.", "The states at the Fermi level are averaged over about 0.1 eV.", "A label such as Zn1 counts that element's sites, in the structure's order.", "The formation energy is relative to double hcp La, fcc Ir, hcp Zn and fcc Al.", "Our list of phases has no other structure of this formula, so none was compared."], "structure": {"cell": {"a": 4.041, "b": 4.282, "c": 11.15}, "sites": [["La", "2a", 0, 0, 0], ["Ir", "2a", 0, 0, 0.3876], ["Zn", "2a", 0, 0, 0.6155], ["Zn", "2b", 0, 0.5, 0.2574], ["Al", "2b", 0, 0.5, 0.7577]], "relaxed_in": "r²SCAN", "before_relaxation": {"source": "a calculated one from the Alexandria database", "space_group": "Imm2", "cell": {"a": 4.056, "b": 4.262, "c": 11.38}, "sites": [["La", "2a", 0, 0, 0], ["Ir", "2a", 0, 0, 0.3914], ["Zn", "2a", 0, 0, 0.6164], ["Zn", "2b", 0, 0.5, 0.2581], ["Al", "2b", 0, 0.5, 0.7603]]}}, "values": {"formation_energy_eV_per_atom": -0.563, "energy_above_hull_meV_per_atom": 106, "cohesive_energy_eV_per_atom": 4.08, "band_gap_eV": 0.0, "states_at_fermi_level_per_eV_per_atom": 0.51, "unenhanced_sommerfeld_coefficient_mJ_per_K2_per_mol_of_atoms": 1.21, "density_g_per_cm3": 8.41, "volume_Å3_per_atom": 19.3, "magnetic_order": "none", "formation_energy_with_spin_orbit_eV_per_atom": -0.556, "band_gap_with_spin_orbit_eV": 0.0, "states_at_fermi_level_with_spin_orbit_per_eV_per_atom": 0.52, "dimensions_of_bonding": 3, "is_polar": true, "nearest_neighbours_Å": {"Ir–Al": 2.49, "Ir–Zn": 2.54, "Zn–Zn": 2.57, "La–Ir": 3.2}, "neighbours": {"La": "4 Ir at 3.20 Å, 8 Zn (4 at 3.21, 2 at 3.38 and 2 at 3.58 Å) and 4 Al (2 at 3.45 and 2 at 3.51 Å)", "Ir": "2 Al at 2.49 Å, 3 Zn (1 at 2.54 and 2 at 2.59 Å) and 4 La at 3.20 Å", "Zn1": "1 Ir at 2.54 Å, 2 Zn at 2.57 Å, 2 Al at 2.66 Å and 4 La at 3.21 Å", "Zn2": "2 Zn at 2.57 Å, 2 Ir at 2.59 Å, 4 Al at 2.94 Å and 4 La (2 at 3.38 and 2 at 3.58 Å)", "Al": "2 Ir at 2.49 Å, 6 Zn (2 at 2.66 and 4 at 2.94 Å) and 4 La (2 at 3.45 and 2 at 3.51 Å) [distorted cuboctahedron]"}, "lowest_mixture_of_other_formulas": [{"formula": "LaZn4", "space_group": "Cmcm", "share_of_atoms": 0.5, "formation_energy_eV_per_atom": -0.372, "structure_is_from": "the Materials Project"}, {"formula": "LaIr2Al2", "space_group": "P4/nmm", "share_of_atoms": 0.5, "formation_energy_eV_per_atom": -0.966, "structure_is_from": "OQMD"}], "energy_above_that_mixture_meV_per_atom": 106}, "notes_on_the_results": {"notes": ["No lower state came from starting with parallel or opposed spins."]}, "run_times": {"relaxation_and_ground_state": ["The learned potential PET-MAD, first guess at the structure, which DFT may not use (5 atoms): 13 s on 4 vCPUs (AMD EPYC).", "r²SCAN single point, 10 runs: from 14 s (5 atoms, 320 k-points, light settings) to 34 s (5 atoms, 864 k-points) on 4 vCPUs (Intel Xeon), summing to 3.6 min.", "r²SCAN single point, 3 runs (10 atoms, spin-polarised, light settings): from 8 s (240 k-points) to 14 s (216 k-points) on 16 vCPUs, summing to 31 s.", "r²SCAN relaxation (5 atoms, 392 k-points, 5 steps): 32 s on 4 vCPUs (Intel Xeon).", "r²SCAN single point with band energies (5 atoms, 480 k-points, bands at 331 k-points): 24 s on 4 vCPUs (Intel Xeon).", "r²SCAN single point with density of states (5 atoms, 243 k-points, 1,944-point k-mesh for the density of states): 26 s on 4 vCPUs (Intel Xeon).", "r²SCAN+SOC single point with density of states (5 atoms, 243 k-points, 1,944-point k-mesh for the density of states): 39 s on 16 vCPUs (Intel Xeon).", "Together these used 39 vCPU-minutes."]}}